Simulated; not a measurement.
{"formula": "Ni3Mo2O8(TeO3)", "space_group": "C2/m", "property": "surface energy and band edges", "of": {"face": "(1 1 -1)", "termination": "O, with O at 0.45 Å and O at 1.26 Å beneath it as cut"}, "method": {"name": "r²SCAN+U (U = 2.4 eV on Ni and 2.7 eV on Mo) on a slab, with HSE06 for the band edges that are marked so", "program": "dft", "known_error": "Magnets with a gap are untested, and on ten faces of other crystals ionisation energies were on average 0.8 eV too low in r²SCAN and 0.4 eV off in HSE06, and up to 1.7 and 1.1 too low. No slab in those tests had a U."}, "notes": ["The slab was started in the crystal's magnetic order, and no other was tried at the face.", "The moments are sizes, for each element's outermost atoms, however deep those lie. Each is within a sphere whose radius is about 0.4 of its atom's shortest bond, so a change in that bond at the face changes the value by that alone.", "The cut isn't flat, but goes round some atoms.", "The cut breaks 8.4 Ni–O (2.01 to 2.05 Å) bonds per nm², for the two new faces together.", "With a U, the d or f electrons at a face may have several states, and no other was sought.", "The slab is bare and stoichiometric. A learned potential (PET-OMat) chose its cut and starting positions, from which r²SCAN+U relaxed it, with its middle held. A reconstruction may have been missed.", "The values leave out spin–orbit coupling.", "The remaining notes are on the crystal's structure and ground state.", "In our tests on oxides of divalent Mn or Ni, the gap in r²SCAN with a U was mostly too narrow, by up to 1.8 eV.", "r²SCAN+U can choose the wrong magnetic order, or give one to a crystal that really has none."], "structure": {"cell": {"a": 9.581, "b": 8.772, "c": 10.097, "beta": 103.41}, "sites": [["Ni", "4i", 0.2391, 0, 0.8901], ["Ni", "8j", 0.2379, 0.1755, 0.6322], ["Mo", "4g", 0, 0.2856, 0], ["Mo", "4i", 0.4667, 0, 0.2628], ["Te", "4i", 0.0841, 0, 0.3154], ["O", "4i", 0.1191, 0, 0.692], ["O", "4i", 0.3682, 0, 0.6052], ["O", "4i", 0.3943, 0, 0.0642], ["O", "8j", 0.1157, 0.1633, 0.9429], ["O", "8j", 0.1195, 0.3461, 0.1698], ["O", "8j", 0.1269, 0.3436, 0.6969], ["O", "8j", 0.1349, 0.1657, 0.4325]], "relaxed_in": "r²SCAN+U (U = 2.4 eV on Ni and 2.7 eV on Mo)", "starting_structure": "a measured one from the Crystallography Open Database", "slab": {"atoms": 204, "thickness_A": 17.4, "surface_cell": {"a": 11.03, "b": 12.99, "gamma": 96.0}}}, "values": {"surface_energy_J_per_m2": 0.56, "ionisation_energy_eV": 7.41, "electron_affinity_eV": 4.44, "ionisation_energy_hse06_eV": 8.02, "electron_affinity_hse06_eV": 4.17, "gap_at_face_eV": 2.96, "tensile_surface_stress_averaged_over_directions_N_per_m": 0.9, "outer_atoms_move_out_from_slab_middle_A": {"O": 0.03}, "moment_within_spheres_of_topmost_atoms_μB": {"Ni": 1.67}, "their_moment_within_spheres_in_the_crystal_μB": {"Ni": 1.7}}, "ground_state": {"method": "r²SCAN+U", "program": "dft", "energy_above_hull_meV_per_atom": 0, "magnetic_order": "antiferromagnetic"}, "notes_on_the_results": {"notes": ["Another cut of this face gives 0.65 J/m²."]}, "run_times": {"this_property": ["The learned potential PET-OMat, first guess at the structure, which DFT may not use (68 atoms): 15 s on 4 vCPUs (AMD EPYC).", "The learned potential PET-OMat, screening and relaxations of candidate slabs, 6 runs: from 10 s (at most 96 atoms) to 11 min (at most 200 atoms, 6 faces) on 16 vCPUs, summing to 24 min.", "r²SCAN+U relaxation in a fixed cell, 8 runs (4 k-points, spin-polarised, cell with vacuum): from 2.2 min (136 atoms, 6 steps) to 12 min (204 atoms, 9 steps) on 16 vCPUs, summing to 44 min.", "r²SCAN+U single point, 15 runs (spin-polarised): from 26 s (68 atoms, 20 k-points) to 5.7 min (204 atoms, 4 k-points, cell with vacuum) on 16 vCPUs (AMD EPYC), summing to 37 min.", "r²SCAN+U single point with band energies, 5 runs (spin-polarised): from 16 s (68 atoms, 9 k-points, bands at 1 k-point) to 14 min (204 atoms, 4 k-points, bands at 14 k-points, cell with vacuum) on 16 vCPUs (AMD EPYC), summing to 47 min.", "HSE06 single point with band energies (68 atoms, 6 k-points, bands at 3 k-points, spin-polarised): 2.1 min on 32 vCPUs (AMD EPYC).", "HSE06 single point, 4 runs (136 atoms, spin-polarised, cell with vacuum): from 9.8 min (2 k-points) to 17 min (4 k-points) on 16 vCPUs (AMD EPYC), summing to 48 min.", "Together these used 55 vCPU-hours.", "These runs were for 4 cuts of its faces together."]}}